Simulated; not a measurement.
{"formula": "C10H11N3O3", "space_group": "Cc", "property": "relaxed structure and formation energy", "method": {"name": "r²SCAN+rVV10", "program": "dft", "known_error": "On molecular and organic crystals with hydrogen in our tests, none with a Hubbard U, it put 14 formation energies 0.1 eV per atom below their measured enthalpies, and made volumes 5% too small, on average. Its competing phases and elements may have used any of our builds. Put on one zero, their energies agreed within 0.13 meV per atom in nine of ten, but about one magnetic run in fifty ended in another state."}, "notes": ["The hull is built from a list of measured and predicted phases of these elements, in the same method. Most of those were relaxed by a learned potential and then loosely by DFT, which in a few left the potential's cell as it was.", "The formation energy leaves out zero-point energy, which matters with so much hydrogen, and in our tests those of compounds rich in N–H bonds lay 0.06 to 0.19 eV per atom below their measured enthalpies.", "The cohesive energy is relative to free atoms, and not to free molecules.", "An organic compound can lie far above the hull and still keep, since its bonds change only over high barriers.", "The groups are judged by their atoms' distances, and leave out bonds to metals.", "A label such as C1 counts that element's sites, in the structure's order.", "The formation energy is relative to graphite, H₂ molecules, O₂ molecules and N₂ molecules.", "Our list of phases has no other structure of this formula, so none was compared.", "In a crystal of molecules, the gap in r²SCAN+rVV10 was typically 35 to 45% narrower than by G₀W₀ in our tests."], "structure": {"cell": {"a": 10.909, "b": 8.168, "c": 10.942, "beta": 101.86}, "sites": [["C", "4a", 0, 0.0213, 0], ["C", "4a", 0.0226, 0.1665, 0.338], ["C", "4a", 0.0689, 0.082, 0.5891], ["C", "4a", 0.0904, 0.275, 0.4257], ["C", "4a", 0.1128, 0.2309, 0.5536], ["C", "4a", 0.1347, 0.4276, 0.3848], ["C", "4a", 0.2732, 0.2178, 0.0302], ["C", "4a", 0.3263, 0.0615, 0.9971], ["C", "4a", 0.4066, 0.0337, 0.5988], ["C", "4a", 0.4763, 0.4796, 0.8737], ["H", "4a", 0.0068, 0.2005, 0.2402], ["H", "4a", 0.0908, 0.0501, 0.6872], ["H", "4a", 0.1258, 0.45, 0.2851], ["H", "4a", 0.1964, 0.4326, 0.6007], ["H", "4a", 0.2229, 0.2923, 0.8444], ["H", "4a", 0.3165, 0.1571, 0.2737], ["H", "4a", 0.3526, 0.13, 0.6331], ["H", "4a", 0.4224, 0.4392, 0.3045], ["H", "4a", 0.445, 0.0461, 0.1767], ["H", "4a", 0.4828, 0.0911, 0.5637], ["H", "4a", 0.464, 0.364, 0.5279], ["O", "4a", 0.1783, 0.329, 0.6434], ["O", "4a", 0.2746, 0.2553, 0.1401], ["O", "4a", 0.3489, 0.1304, 0.363], ["N", "4a", 0.1824, 0.4663, 0.9683], ["N", "4a", 0.2236, 0.3206, 0.9355], ["N", "4a", 0.2975, 0.0177, 0.8819]], "relaxed_in": "r²SCAN+rVV10", "before_relaxation": {"source": "a measured one from the Crystallography Open Database", "space_group": "Cc", "cell": {"a": 11.23, "b": 8.191, "c": 11.1, "beta": 102.22}, "sites": [["C", "4a", 0, 0.0173, 0], ["C", "4a", 0.0217, 0.1707, 0.3412], ["C", "4a", 0.0675, 0.0848, 0.5888], ["C", "4a", 0.0884, 0.2777, 0.4286], ["C", "4a", 0.1107, 0.2332, 0.5542], ["C", "4a", 0.132, 0.431, 0.3877], ["C", "4a", 0.2711, 0.2174, 0.0287], ["C", "4a", 0.3224, 0.0607, 0.9953], ["C", "4a", 0.401, 0.036, 0.5953], ["C", "4a", 0.4766, 0.4751, 0.8757], ["H", "4a", 0.0071, 0.1989, 0.2563], ["H", "4a", 0.0842, 0.0535, 0.6731], ["H", "4a", 0.1247, 0.4534, 0.3025], ["H", "4a", 0.199, 0.4137, 0.6136], ["H", "4a", 0.2161, 0.2929, 0.8575], ["H", "4a", 0.3169, 0.1608, 0.2894], ["H", "4a", 0.3519, 0.1204, 0.6243], ["H", "4a", 0.4304, 0.4545, 0.3155], ["H", "4a", 0.436, 0.0365, 0.1639], ["H", "4a", 0.4668, 0.0877, 0.5634], ["H", "4a", 0.4694, 0.3827, 0.5245], ["O", "4a", 0.1751, 0.3299, 0.6451], ["O", "4a", 0.2743, 0.2534, 0.1374], ["O", "4a", 0.3443, 0.13, 0.3621], ["N", "4a", 0.1807, 0.465, 0.9698], ["N", "4a", 0.2215, 0.3192, 0.9353], ["N", "4a", 0.2933, 0.0189, 0.8812]]}}, "values": {"formation_energy_eV_per_atom": -0.184, "energy_above_hull_meV_per_atom": 288, "cohesive_energy_eV_per_atom": 4.84, "band_gap_eV": 2.45, "gap_is_direct": true, "least_direct_gap_eV": 2.45, "density_g_per_cm3": 1.54, "volume_Å3_per_atom": 8.84, "magnetic_order": "none", "covalent_groups_of_non_metals_per_formula_unit": {"C10H11N3O3": 1}, "dimensions_of_bonding": 0, "is_polar": true, "nearest_neighbours_Å": {"H–O": 0.99, "H–N": 1.02, "C–H": 1.08, "C–O": 1.24, "C–N": 1.29, "C–C": 1.38}, "neighbours": {"C1, C2, C3 and C10": "1 H at 1.08 Å and 2 C at 1.38 to 1.40 Å (C–C–C 119 to 122°)", "C4": "3 C (1 at 1.40, 1 at 1.42 and 1 at 1.44 Å)", "C5": "1 O at 1.35 Å and 2 C at 1.39 and 1.42 Å", "C6": "1 H at 1.09 Å, 1 N at 1.29 Å and 1 C at 1.44 Å (N–C–C 118°)", "C7": "1 O at 1.24 Å, 1 N at 1.36 Å and 1 C at 1.48 Å", "C8": "1 N at 1.29 Å and 2 C at 1.48 and 1.49 Å", "C9": "3 H at 1.09 Å and 1 C at 1.49 Å", "H1, H2, H3, H7, H8, H9, H10 and H11": "1 C at 1.08 to 1.09 Å", "H4": "1 O at 1.01 Å, facing 1 N at 1.65 Å (O–H···N 147°)", "H5": "1 N at 1.02 Å, facing 1 O at 2.17 Å (N–H···O 156°)", "H6": "1 O at 0.99 Å, facing 1 O at 1.65 Å (O–H···O 163°)", "O1": "1 H at 1.01 Å and 1 C at 1.35 Å", "O2": "1 C at 1.24 Å", "O3": "1 H at 0.99 Å and 1 N at 1.37 Å", "N1": "1 C at 1.29 Å and 1 N at 1.35 Å (C–N–N 121°)", "N2": "1 H at 1.02 Å, 1 N at 1.35 Å and 1 C at 1.36 Å (N–N–C 116°)", "N3": "1 C at 1.29 Å and 1 O at 1.37 Å (C–N–O 112°)"}, "lowest_mixture_of_other_formulas": [{"formula": "NH4CH2O2N", "space_group": "Ibam", "share_of_atoms": 0.407, "formation_energy_eV_per_atom": -0.731, "structure_is_from": "the Materials Project"}, {"formula": "C", "share_of_atoms": 0.333}, {"formula": "NH3·H2O", "space_group": "Pbca", "share_of_atoms": 0.259, "formation_energy_eV_per_atom": -0.675}], "energy_above_that_mixture_meV_per_atom": 288}, "measured": ["Measured at 100 K: a = 11.230 Å, b = 8.191 Å, c = 11.100 Å and β = 102.22° (Plutenko et al., Acta Crystallographica E, 2011; COD 2233030). The relaxed volume is 4.4% smaller. In the measured cell, the relaxed fractional coordinates put every atom but H within 0.06 Å of its measured place, and every H within 0.21 Å. A measured place of H is often rough, above all where it was found with X-rays, which hardly see H and put it too near the atom that it is bonded to."], "notes_on_the_results": {"notes": ["DFT reaches this structure both by itself and after a learned potential has taken the relaxation's first steps. No distortion of lower symmetry was looked for, except any that an order of spins or orbitals brings, so the crystal may be unstable against one.", "The strongest bonds, judged by their lengths, form separate C₁₀H₁₁O₃N₃ groups, and the shortest contact between those is H–O at 1.65 Å. Between atoms other than H it is O–O at 2.61 Å.", "No moments survive from a start with parallel spins.", "The band gap is direct, at the zone-boundary point k = (0.5, 0.5, 0). Here k is in the reciprocal axes of the conventional cell."]}, "run_times": {"relaxation_and_ground_state": ["The learned potential PET-MAD, first guess at the structure, which DFT may not use (54 atoms): 23 s on 4 vCPUs (Intel Xeon).", "r²SCAN+rVV10 single point, 2 runs (54 atoms, spin-polarised): 17 s (24 k-points) and 18 s (18 k-points) on 16 vCPUs (AMD EPYC).", "r²SCAN+rVV10 relaxation, 5 runs (54 atoms): from 12 s (24 k-points, 2 steps) to 38 s (18 k-points, 14 steps) on 16 vCPUs (AMD EPYC), summing to 1.9 min.", "r²SCAN+rVV10 single point with band energies, 2 runs (54 atoms, 24 k-points): 16 s (bands at 24 k-points) and 23 s (bands at 55 k-points) on 16 vCPUs (AMD EPYC).", "Together these used 52 vCPU-minutes."]}}